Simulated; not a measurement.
{"formula": "Mn7SiO12", "space_group": "I4_1/acd", "property": "the elastic constants, and the bulk, shear and Young's moduli", "method": {"name": "small strains, starting from the crystal as relaxed in PBE+D3", "program": "our DFT code", "run_in": "PBE+D3", "as_run": ["Our DFT code strained the relaxed crystal, in PBE+D3."], "in_general": "The cell is strained slightly along each independent direction, its atoms are relaxed, and the elastic constants are read from the stresses, in the ground state's own method and magnetic order. The moduli are Hill's means for a dense polycrystal at 0 K. They say how a perfect crystal gives at first, and nothing of when it yields or breaks. Our DFT code, VASP or ABINIT gives the forces and stresses, and our own scripts fit the constants to them. Outside our DFT code they also relax the atoms, and they correct VASP's stress for its cutoff."}, "notes": ["Our DFT code strained the relaxed crystal, in PBE+D3."], "caution": "Some of these results are doubtful; see the notes after them.", "structure": {"origin_choice": 2, "cell": {"a": 9.484, "c": 18.656}, "sites": [["Mn", "8b", 0, 0.25, 0.125], ["Mn", "16c", 0, 0, 0], ["Mn", "16e", 0.0337, 0, 0.25], ["Mn", "16f", 0.2317, 0.4817, 0.125], ["Si", "8a", 0, 0.25, 0.375], ["O", "32g", 0.0712, 0.1288, 0.9253], ["O", "32g", 0.098, 0.1014, 0.6932], ["O", "32g", 0.1473, 0.0699, 0.0562]], "relaxed_in": "PBE+D3", "starting_structure": "a measured one from the Crystallography Open Database"}, "values": {"bulk_modulus_in_GPa": null, "shear_modulus_in_GPa": null, "Young's_modulus_in_GPa": null}, "notes_on_the_results": {"notes": ["Stiffness: no result. A strained cell's calculation didn't finish."], "on_the_method": {"caveats": ["D3's coefficients change steeply with this crystal's size, which may have given it a false cell, energy, modulus or magnetic order."]}}, "run_times": {"this_calculation": ["Our DFT code, PBE+D3 relaxation in a fixed cell for the elastic constants, unfinished (160 atoms, 32 k-points, spin-polarised): 20 h on 32 vCPUs (AMD EPYC)."]}}